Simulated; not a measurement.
{"formula": "YbMgNiH4", "space_group": "P2_13", "property": "Seebeck coefficient against doping and temperature", "of": {"carriers": "holes"}, "method": {"name": "Boltzmann equation at a constant relaxation time, on r²SCAN's bands with spin–orbit coupling", "program": "The DFT code and BoltzTraP2 26.3.1", "known_error": "In our tests on 18 doped crystals with gaps under 1 eV in r²SCAN, it missed 76 measured coefficients by 24 μV/K in the median, and nine in ten by under 100."}, "notes": ["BoltzTraP2 interpolated the bands from 58 k-points that symmetry leaves distinct, and misses further points near the edges by about 1 meV.", "The undoped values hang on the gap, and the coefficient above all on the assumption that electrons and holes have the same relaxation time.", "Each mass is that of one parabolic band with as many holes and the same conductivity or Seebeck coefficient. Those are of the holes alone, and count the undoped crystal's own among them.", "While one sign of carrier conducts, the coefficient depends on how the relaxation time changes with energy, and not on its length. The second set of values has scattering in proportion to the density of states, which in doped crystals missed measurements by more, nearly always falling short, and sometimes had the wrong sign.", "Doping only moves the Fermi level in the static crystal's bands, which is crude at 10²¹ per cm³. Phonon drag and polarons are left out, and whether the crystal can be so doped or so heated isn't calculated.", "The remaining notes are on the crystal's structure and ground state.", "r²SCAN binds trivalent Yb too weakly, by about 0.6 eV for each Yb atom beyond its usual error, and divalent YbCl₂ by 0.4, in our tests against measurement.", "r²SCAN puts ytterbium's filled 4f states too high, so the real gap may be much wider than r²SCAN's.", "With spin–orbit coupling a gap in r²SCAN is usually too narrow, so it needn't be nearer the real one than the gap without."], "caution": "Some of these results are doubtful; see the notes after them.", "values": {"net_doping_per_cm3": [1e+18, 1e+19, 1e+20, 1e+21], "seebeck_coefficient_microvolt_per_K": {"300 K": [-697, -509, 461, 321], "600 K": [-347, -349, -370, -413], "900 K": [-235, -236, -240, -279]}, "seebeck_coefficient_with_scattering_by_density_of_states_microvolt_per_K": {"300 K": [-654, -772, -135, 287], "600 K": [-318, -321, -344, -469], "900 K": [-223, -223, -228, -268]}, "conductivity_over_relaxation_time_1e18_per_ohm_m_s": {"300 K": [0.019, 0.0048, 0.011, 0.098], "600 K": [2.1, 2.0, 1.6, 0.38], "900 K": [8.4, 8.4, 8.0, 5.1]}, "undoped_seebeck_coefficient_microvolt_per_K": {"300 K": -678, "600 K": -347, "900 K": -235}, "undoped_seebeck_coefficient_with_scattering_by_density_of_states_microvolt_per_K": {"300 K": -626, "600 K": -318, "900 K": -223}, "undoped_conductivity_over_relaxation_time_1e18_per_ohm_m_s": {"300 K": 0.026, "600 K": 2.1, "900 K": 8.4}, "undoped_carriers_of_each_sign_per_cm3": {"300 K": 1.5e+18, "600 K": 1.6e+20, "900 K": 8.2e+20}, "fermi_level_below_the_valence_band_top_eV": {"300 K": [-0.23, -0.19, -0.13, -0.07], "600 K": [-0.28, -0.28, -0.27, -0.19], "900 K": [-0.32, -0.32, -0.32, -0.28]}, "conductivity_mass_in_electron_masses": {"300 K": [280, 280, 280, 290], "600 K": [710, 710, 710, 720], "900 K": [1100, 1100, 1100, 1100]}, "seebeck_mass_in_electron_masses": {"300 K": [27, 27, 27, 26], "600 K": [20, 20, 20, 20], "900 K": [15, 15, 15, 15]}, "highest_power_factor_over_relaxation_time_1e10_W_per_m_K2_s": {"300 K": 1.0}, "doping_at_that_power_factor_per_cm3": {"300 K": 1e+21}, "seebeck_coefficient_at_that_power_factor_microvolt_per_K": {"300 K": 321}, "gap_of_these_bands_eV": 0.38}, "structure": {"cell": {"a": 6.608}, "sites": [["Yb", "4a", 0.3501, 0.3501, 0.3501], ["Mg", "4a", 0.6585, 0.6585, 0.6585], ["Ni", "4a", 0.0444, 0.0444, 0.0444], ["H", "4a", 0.9069, 0.9069, 0.9069], ["H", "12b", 0.0604, 0.5584, 0.2408]], "relaxed_in": "r²SCAN", "starting_structure": "a calculated one from the Materials Project"}, "ground_state": {"method": "r²SCAN", "program": "dft", "energy_above_hull_meV_per_atom": 24, "magnetic_order": "none"}, "notes_on_the_results": {"notes": ["The undoped crystal's own electrons and holes change the coefficient by 10 μV/K or more up to 10²⁰ per cm³ at 300 K, up to 10²¹ at 600 K and up to 10²¹ at 900 K, and the second set's often at heavier doping and lower temperature too. Those values, of which some even have their sign reversed, hang on the gap, and on giving electrons and holes the same relaxation time. r²SCAN usually makes a gap too narrow. HSE06 gives these bands a gap of 1.86 eV.", "The holes are so heavy that they may hop rather than move in bands, which the calculation assumes.", "The bands have a gap of 0.38 eV, against a gap of 0.72 eV without spin–orbit coupling. r²SCAN puts empty f bands too low and filled ones too high, so these results would be unreliable if the narrow f bands of Yb lay near a band edge, which this calculation doesn't tell.", "Within 0.3 eV of their top, the valence bands have maxima at M (one valley), at M (3 valleys), at R (one valley, shared by 5 bands, 0.02 eV lower), at R (one valley, 0.05 eV lower) and further off at other points. Valleys with a barrier of under 15 meV between them count as one.", "The holes are so heavy that their band is probably the f band of Yb, so these values are unreliable.", "The highest power factor is sought among the dopings of 10¹⁷ to 10²¹ per cm³ that give the coefficient the carriers' own sign, and leave the Fermi level within 0.5 eV of the gap. At 300 K it is still rising at one of those limits. At 600 and 900 K there is no such doping."]}, "run_times": {"this_property": ["r²SCAN+SOC single point with band energies, 3 runs (28 atoms, 54 k-points): from 35 s (bands at 15 k-points) to 2.2 min (bands at 69 k-points) on 16 vCPUs (Intel Xeon), summing to 3.4 min.", "BoltzTraP2, band interpolation and Boltzmann transport (28 atoms, 48 bands, 58 irreducible k-points): 7 s on 4 vCPUs (AMD EPYC).", "BoltzTraP2, band interpolation and search for valleys (28 atoms, 48 bands, 58 irreducible k-points): 4 s on 4 vCPUs (AMD EPYC).", "Together these used 56 vCPU-minutes."]}}